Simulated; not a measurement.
{"formula": "AlNbO4", "space_group": "C2/m", "property": "relaxed structure and formation energy", "method": {"name": "r²SCAN", "program": "dft", "known_error": "On oxides and halides in our tests, it missed measured formation enthalpies by 0.07 eV per atom and volumes by 1% on average. Its competing phases and elements may have used one too. Put on one zero, their energies agreed within 0.13 meV per atom in nine of ten, but about one magnetic run in fifty ended in another state."}, "notes": ["A learned potential took the relaxation's first steps, and DFT finished it. No distortion of lower symmetry was looked for, except any that an order of spins or orbitals brings, so the crystal may be unstable against one.", "The hull is built from a list of measured and predicted phases of these elements, in the same method. Most of those were relaxed by a learned potential and then loosely by DFT, which in a few left the potential's cell as it was.", "In our tests the cohesive energies of 22 transition metals missed by 0.4 eV per atom on average, and a compound carries its elements' errors in proportion.", "A label such as O1 counts that element's sites, in the structure's order.", "The formation energy is relative to fcc Al, bcc Nb and O₂ molecules.", "The relaxed crystal is itself among the listed phases, one from the Materials Project.", "In a wide-gap oxide of Ti, V, Nb, Ta, Mo or W, the gap in r²SCAN is typically 0 to 15% below the measured edge of absorption, by our tests."], "structure": {"cell": {"a": 12.135, "b": 3.766, "c": 6.482, "beta": 107.77}, "sites": [["Al", "4i", 0.2021, 0, 0.3235], ["Nb", "4i", 0.1047, 0, 0.7369], ["O", "4i", 0.0572, 0, 0.3624], ["O", "4i", 0.1409, 0, 0.0265], ["O", "4i", 0.2631, 0, 0.6418], ["O", "4i", 0.3575, 0, 0.2964]], "relaxed_in": "r²SCAN", "before_relaxation": {"source": "a calculated one from the Materials Project", "space_group": "C2/m", "cell": {"a": 12.183, "b": 3.786, "c": 6.512, "beta": 107.77}, "sites": [["Al", "4i", 0.2024, 0, 0.325], ["Nb", "4i", 0.1049, 0, 0.7377], ["O", "4i", 0.0582, 0, 0.3629], ["O", "4i", 0.141, 0, 0.0294], ["O", "4i", 0.2635, 0, 0.6408], ["O", "4i", 0.3559, 0, 0.2968]]}}, "values": {"formation_energy_eV_per_atom": -3.091, "energy_above_hull_meV_per_atom": 0, "cohesive_energy_eV_per_atom": 6.66, "band_gap_eV": 4.04, "gap_is_direct": false, "least_direct_gap_eV": 4.27, "density_g_per_cm3": 4.33, "volume_Å3_per_atom": 11.76, "magnetic_order": "none", "dimensions_of_bonding": 3, "is_polar": false, "nearest_neighbours_Å": {"Nb–O": 1.79, "Al–O": 1.84}, "neighbours": {"Al": "6 O at 1.84 to 1.97 Å [AlO₆ octahedron, angles 80 to 100°]", "Nb": "6 O at 1.79 to 2.32 Å [NbO₆ octahedron, uneven bonds, angles 70 to 110°]", "O1": "1 Al at 1.85 Å and 2 Nb at 1.87 and 2.32 Å", "O2": "1 Nb at 1.79 Å and 1 Al at 1.84 Å (Nb–O–Al 171°)", "O3": "3 Al (2 at 1.93 and 1 at 1.97 Å) and 1 Nb at 2.19 Å", "O4": "1 Al at 1.95 Å and 2 Nb at 1.97 Å"}, "shortest_distances_of_other_pairs_Å": {"Al–Al": 2.92, "Al–Nb": 3.12, "Nb–Nb": 3.34}, "lowest_mixture_of_other_formulas": [{"formula": "Nb2O5", "space_group": "C2/c", "share_of_atoms": 0.583, "formation_energy_eV_per_atom": -2.889, "structure_is_from": "the Materials Project"}, {"formula": "Al2O3", "space_group": "R-3c", "share_of_atoms": 0.417, "formation_energy_eV_per_atom": -3.308, "structure_is_from": "the Materials Project"}], "energy_above_that_mixture_meV_per_atom": -27}, "notes_on_the_results": {"notes": ["Through its 6 O, Al shares edges with 2 Al and 3 Nb, and corners with 2 Al (Al–O–Al 155°) and 2 Nb. Through its 6 O, Nb shares edges with 3 Al and 1 Nb, and corners with 2 Al and 2 Nb (Nb–O–Nb 147°).", "Another structure of this formula, one from the Materials Project in space group C2/m too but with its atoms arranged differently, lies 13 meV per atom above the crystal.", "No moments survive from a start with parallel spins.", "The band gap is indirect, from a point near k = (0.99, 0.42, −0.49) to the zone-boundary point k = (0, 0, 0.5). The least direct gap lies at a point near k = (0.83, 0, −0.17). Here k is in the reciprocal axes of the conventional cell."]}, "run_times": {"relaxation_and_ground_state": ["r²SCAN single point, 2 runs (12 atoms): 6 s (72 k-points, spin-polarised) and 7 s (288 k-points) on 4 vCPUs (AMD EPYC).", "r²SCAN relaxation (12 atoms, 72 k-points, 6 steps): 5 s on 4 vCPUs (AMD EPYC).", "r²SCAN single point with band energies (12 atoms, 72 k-points, bands at 142 k-points): 5 s on 16 vCPUs (AMD EPYC).", "r²SCAN single point with band energies, 2 runs (12 atoms, 72 k-points): 7 s (bands at 15 k-points) and 10 s (bands at 53 k-points) on 4 vCPUs (AMD EPYC).", "Together these used 3.7 vCPU-minutes."]}}